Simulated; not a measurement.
{"formula": "Ta2NbW", "space_group": "Fm-3m", "property": "optical response and colour of a metal", "method": {"name": "r²SCAN", "program": "dft", "known_error": "In our tests on 21 metals, its reflectance near 633 nm missed the measured one by 4 percentage points in the median, but by 19 to 28 in copper, TiN and AuAl₂, and in an earlier test by 38 in VN."}, "notes": ["The spectrum is that of independent particles, without local fields or spin–orbit coupling. The free electrons' damping isn't calculated, but taken as 0.1 eV. The transitions between bands are smeared by 0.1 eV, and their lifetimes, which would smooth peaks and dips, are left out.", "A reflectance is a flat surface's at normal incidence, and the colour is that of its mirror reflection in daylight. They and ε are means over polarisations. The film is free-standing and has that mean ε, and the sunlight is AM1.5G. The sphere is far smaller than the wavelength, and a value for a range is a mean over photon energy. The dip is the lowest clear local minimum from 390 to 750 nm, and its place is only rough.", "The lowest plasmon is taken as the first energy at which ε₁ rises through zero with an ε₂ under 2, or under 5 if that zero is sharp. The strongest peak of energy loss can lie far higher. Over 8 eV ε₁ often grazes zero, so the plasmon can be many eV wide, and another zero could have counted. Its energy hasn't been tested against measurement."], "structure": {"cell": {"a": 6.523}, "sites": [["Ta", "8c", 0.25, 0.25, 0.25], ["Nb", "4a", 0, 0, 0], ["W", "4b", 0.5, 0.5, 0.5]], "relaxed_in": "r²SCAN", "starting_structure": "a calculated one from the Alexandria database"}, "values": {"unscreened_plasma_energy_of_free_electrons_eV": 8.36, "lowest_plasmon_eV": 23.22, "interband_onset_eV": null, "reflectance_percent": {"450 nm": 49, "550 nm": 46, "633 nm": 51, "650 nm": 53}, "permittivity_at_633_nm": {"ε1": -2.0, "ε2": 14}, "dip_in_reflectance": {"wavelength_nm": 550, "reflectance_percent": 46}, "interband_ε2": {"0.5 eV": 27, "0.75 eV": 10, "1 eV": 7.0, "1.25 eV": 8.0, "1.5 eV": 12, "2 eV": 13, "3 eV": 17, "5 eV": 24}, "plasmonic_quality_−ε1/ε2_at_633_nm": 0.15, "colour_CIELAB": {"L*": 75, "a*": 2, "b*": -1, "C*": 3}, "sunlight_absorbed_by_an_opaque_piece_percent": 34, "daylight_through_a_10_nm_film_percent": 29, "absorption_of_a_small_sphere_in_water_um2_per_um3": {"400 to 700 nm": 14, "700 to 1350 nm": 5.3}, "mean_interband_ε2_from_800_to_2500_nm": 11}, "ground_state": {"method": "r²SCAN", "program": "dft", "energy_above_hull_meV_per_atom": 10, "magnetic_order": "none"}, "notes_on_the_results": {"notes": ["The mean ε₁ first rises through zero at 2.07 eV, but with an ε₂ of 14 that is too damped to count as a plasmon. The lowest zero that is sharp, or has little loss, is the plasmon at 23.22 eV.", "Up to 8 eV, the mean ε₂ of the transitions between bands has local peaks of 19 at 3.3 eV and 24 at 5.0 eV. It is already over 1 at 0.3 eV, the lowest energy that is looked at, so no onset is given. A clear window, in which it stays under 1 just above the plasmon, is looked for only where the plasmon lies under 5 eV.", "Between 0.5 and 5 eV, a small sphere of it in water absorbs with its most prominent peak at 4.16 eV, where its cross-section for each volume is 29 μm² per μm³ and ε is 2.1 + 13i. The sphere's plasmon needs ε₁ near −3.5 and a small ε₂."]}, "run_times": {"this_property": ["r²SCAN single point with independent-particle optics (4 atoms, 1,024 k-points, 42 empty bands, k·p interpolation between the k-points): 86 s on 4 vCPUs (AMD EPYC)."]}}